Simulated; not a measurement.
{"formula": "ZrSnTe3", "space_group": "Pnma", "property": "refractive index and optical absorption", "method": {"name": "r²SCAN+rVV10 by independent particles, moved to HSE06's gap, without excitons, local fields, phonons or spin–orbit coupling", "program": "dft", "known_error": "In our tests on 54 crystals with direct gaps over 1.2 eV, it missed the refractive index measured below the gap by 3% on average, while Abbe numbers were about a quarter too high, and absorption near the edge was often only half the measured."}, "notes": ["Local fields would lower the index and the absorption most for light polarised perpendicular to its chains. If p, d or f levels of Te form a band edge, spin–orbit coupling mixes them, which can brighten a weak or forbidden transition, though not one that parity forbids, and can shrink the spread between polarisations.", "Coordinates of k are in the reciprocal axes of the conventional cell.", "The remaining notes are on the crystal's structure and ground state.", "The ground state's band edges weren't searched for again with spin–orbit coupling, so its gap with that may be too wide. The ground state's two gaps alone don't show whether spin–orbit coupling has inverted the bands.", "With spin–orbit coupling a gap in r²SCAN+rVV10 is usually too narrow, unless the bands are inverted, so it needn't be nearer the real one than the gap without."], "caution": "Some of these results are doubtful; see the notes after them.", "structure": {"cell": {"a": 10.41, "b": 4.1, "c": 15.469}, "sites": [["Zr", "4c", 0.1569, 0.25, 0.0465], ["Sn", "4c", 0.0573, 0.25, 0.6588], ["Te", "4c", 0.0151, 0.25, 0.8857], ["Te", "4c", 0.1693, 0.25, 0.4808], ["Te", "4c", 0.2647, 0.25, 0.2197]], "relaxed_in": "r²SCAN+rVV10", "starting_structure": "a guess, made by putting other elements into a known structure and scaling its cell"}, "values": {"refractive_index_at_long_wavelengths": 3.78, "electronic_permittivity": 14.3, "refractive_index_at_589_nm": 3.89, "refractive_index_at_589_nm_by_polarisation": {"along a": 4.02, "along b": 3.25, "along c": 4.32}, "birefringence_at_long_wavelengths": 0.434, "birefringence_at_589_nm": 1.076, "abbe_number": null, "onset_of_direct_absorption_at_1_per_μm_eV": 0.67, "onset_above_band_gap_eV": 0.05, "onset_of_direct_absorption_at_10_per_μm_eV": 1.18, "direct_absorption_at_589_nm_per_μm": 36, "efficiency_of_an_ideal_solar_cell_0.5_μm_thick_by_direct_absorption_percent": 19.0}, "ground_state": {"method": "r²SCAN+rVV10", "program": "dft", "energy_above_hull_meV_per_atom": 22, "magnetic_order": "none"}, "notes_on_the_results": {"notes": ["Every transition is moved up by 0.24 eV, which makes the least direct gap 0.63 eV, as in HSE06. That is also its band gap, to within 0.02 eV.", "The transition across r²SCAN+rVV10's least direct gap, at a point near k = (0.25, 0, 0.33), is weak: its Kane energy 2|p|²/m is 0.05 eV, as a mean over polarisations (0.05 along a, 0.00 along b and 0.09 along c). The first transition at that point whose mean Kane energy is 1 eV or more lies 0.54 eV higher.", "Some polarisation reaches 1 per μm at 0.65 eV, and at 0.91 eV all of them do, a spread of 0.26 eV. By axis, it is first reached at 0.65 eV along a, 0.91 eV along b and 0.66 eV along c.", "Up to 8 eV, the mean ε₂, smoothed by 0.1 eV, has peaks of 6.3 at 1.2 eV, 14 at 2.2 eV and 15 at 4.1 eV.", "Light of 589 nm lies above the direct gap, so the index there is the real part of a complex one, which we haven't tested and which can change fast with the wavelength. The mean index doesn't rise from 656 nm to 486, where it is 4.29 and 3.11, so it has no Abbe number.", "Sunlight (AM1.5G) offers 61.5 mA/cm² above the band gap of 0.62 eV, of which a film 500 nm thick on a mirror, with no reflection at its front, absorbs 58.8. With only the radiative loss of a perfect absorber with that gap, a film's efficiency would be 19.0%.", "Spin–orbit coupling, which is left out, narrows the least direct gap by 0.18 eV, and may move the onsets by as much. A solar cell's efficiency could be far from this one.", "The onsets share the error of HSE06's gap. In our tests on 27 semiconductors to which it gave under 1 eV, HSE06 missed the measured gap by 0.2 eV on average.", "The remaining notes are on the crystal's structure and ground state.", "In r²SCAN+rVV10, a gap as narrow as this crystal's is often half the real one, or less."]}, "run_times": {"this_property": ["HSE06 single point with band energies (20 atoms, 24 k-points, bands at 8 k-points): 64 s on 32 vCPUs (Intel Xeon).", "r²SCAN+rVV10 single point with independent-particle optics (20 atoms, 60 k-points, 30-point k-mesh for the optics, 282 bands, k·p interpolation between the k-points): 45 s on 16 vCPUs (AMD EPYC).", "r²SCAN+rVV10 single point with independent-particle optics (20 atoms, 60 k-points, 1 k-point for the optics, 47 empty bands): 52 s on 16 vCPUs (Intel Xeon).", "Together these used 60 vCPU-minutes."]}}